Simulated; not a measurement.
{"formula": "La2Cu2Si", "space_group": "Cmmm", "property": "electric field gradients and quadrupole couplings", "method": {"name": "r²SCAN", "program": "dft", "known_error": "In our tests on 74 crystals, 83 quadrupole couplings of various elements lay typically 10% from the measured ones, and within 25% four times in five, though small ones can be far off."}, "notes": ["The gradients are for atoms at rest. Vzz is the tensor's principal value of largest size. A coupling is the size of eQVzz/h, for the isotope's tabulated quadrupole moment Q (Stone, IAEA, INDC(NDS)-0833, 2021)."], "caution": "Some of these results are doubtful; see the notes after them.", "values": {"sites": {"La": {"Vzz_1e21_V_per_m2": 16.2, "asymmetry": 0.25, "isotope": "139La", "quadrupole_coupling_size_MHz": 80.9, "highest_NQR_line_MHz": 17.2}, "Cu": {"Vzz_1e21_V_per_m2": 6.56, "asymmetry": 0.45, "Vzz_axis": "along c", "isotope": "63Cu", "quadrupole_coupling_size_MHz": 34.9, "highest_NQR_line_MHz": 18.0}, "Si": {"Vzz_1e21_V_per_m2": 1.07, "asymmetry": 0.45}}}, "structure": {"cell": {"a": 4.14, "b": 13.324, "c": 3.997}, "sites": [["La", "4i", 0, 0.1158, 0], ["Cu", "4j", 0, 0.3026, 0.5], ["Si", "2c", 0.5, 0, 0.5]], "relaxed_in": "r²SCAN", "starting_structure": "a guess, made by putting other elements into a known structure and scaling its cell"}, "ground_state": {"method": "r²SCAN", "program": "dft", "energy_above_hull_meV_per_atom": 103, "magnetic_order": "none"}, "notes_on_the_results": {"notes": ["By Löwdin's projections, Cu's d orbitals hold 9.71 electrons, and dxy + dx²−y² − (dxz + dyz)/2 − dz² is +0.01, with z along the axis of Vzz. These counts move charge from anions to cations, so they compare only between sites with like neighbours, and to about 0.03 electron. A positive imbalance makes Vzz more positive, but uneven p orbitals, which aren't counted, often outweigh it.", "At La and Si, a coarser mesh of k-points may change the gradient by up to a quarter, or by 0.04 × 10²¹ V/m² where it is small.", "The remaining notes are on the crystal's structure and ground state.", "Another structure of this formula, one from Alexandria in space group C2/m, lies 42 meV per atom below the crystal."]}, "run_times": {"this_property": ["r²SCAN single point with electric field gradients (5 atoms, 3,520 k-points): 15 s on 16 vCPUs (AMD EPYC).", "r²SCAN single point with electric field gradients (5 atoms, 1,650 k-points): 28 s on 4 vCPUs (AMD EPYC).", "r²SCAN single point (5 atoms, 768 k-points): 21 s on 4 vCPUs (AMD EPYC).", "Together these used 7.3 vCPU-minutes."]}}